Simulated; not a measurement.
{"formula": "Cs2SO4", "space_group": "Pnma", "property": "point defect", "of": {"defect": "O vacancy", "site": ["O", "4c", 0.4376, 0.25, 0.5881]}, "method": {"name": "HSE06 supercell at one k-point, with the atoms held where r²SCAN left them after a search in PBEsol, and corrected for its size", "program": "VASP 6.6.1, with our DFT code for the band gap and the permittivities, and pydefect 0.10.1 for the correction", "known_error": "Seven anion vacancies' levels were 0.5 eV from measured ones on average."}, "notes": ["The remaining notes are on the crystal's structure and ground state.", "The gap in r²SCAN is typically 20 to 30% too narrow, by our tests."], "caution": "Some of these results are doubtful; see the notes after them.", "values": {"host_band_gap_eV": 7.02, "stable_charges": [1, 0], "further_charges_may_be_stable": true, "transition_levels": [{"charges": "+1/0", "above_valence_band_eV": 1.87, "below_conduction_band_eV": 5.15}]}, "structure": {"cell": {"a": 8.279, "b": 6.259, "c": 10.962}, "sites": [["Cs", "4c", 0.0121, 0.25, 0.1982], ["Cs", "4c", 0.3264, 0.25, 0.9086], ["S", "4c", 0.2587, 0.25, 0.5828], ["O", "4c", 0.2026, 0.25, 0.4536], ["O", "4c", 0.4376, 0.25, 0.5881], ["O", "8d", 0.1949, 0.056, 0.6448]], "relaxed_in": "r²SCAN", "starting_structure": "a measured one from the Crystallography Open Database"}, "ground_state": {"method": "r²SCAN", "program": "our DFT code", "energy_above_hull_meV_per_atom": 0, "magnetic_order": "none"}, "notes_on_the_results": {"notes": ["From another starting structure this defect rearranged the whole cell, so a lower form exists, its energies are upper limits, and its levels may be wrong.", "Charges from +2 to 0 were calculated, in a supercell of 56 atoms whose images lie 10.4 Å apart. There, at one mean-value k-point, away from Γ, VASP relaxed seven defect structures with PBEsol, and then, with r²SCAN, the best at each charge that the defect held. A relaxation stops, often at its first step in the second functional, once it is predicted to gain under 4 meV more in the first or 8 meV in the second, and that gain is counted. One that runs out of steps may have up to 50 meV left. The size correction (after Kumagai and Oba) uses a static permittivity of 6.4 to 7.0 by axis. Of two sites it is on the one that is lowest at a charge of +2, by 0.09 eV in PBEsol. Its other charges were started only there, and on another site its levels may differ.", "VASP then ran HSE06 on three of the defect's structures and on the perfect cell, with the atoms held. Those are the states that were stable in r²SCAN or might become so, and the hybrid hasn't tested any other charge. The valence-band top is the perfect cell's highest level, moved by r²SCAN's step from its k-point to the true top, and the gap of 7.0 eV is HSE06's by our DFT code.", "As the Fermi level rises through the gap, the defect's charge goes from +1 to 0. (+1/0) lies 1.87 eV above the valence-band top and 5.15 eV below the conduction-band bottom. No negative state was found to be stable in the gap.", "Counting from the valence-band top, the study from r²SCAN's energies, in the same gap, has (+1/0) at 1.85 eV.", "At a charge of +1, with one unpaired electron and 98% of the atoms' spin on one S and three O, its nearest S (at first 1.48 Å away) moves about 0.05 Å outwards. At a charge of 0, its nearest S (at first 1.48 Å away) moves about 0.15 Å inwards.", "At a charge of 0, HSE06 leaves a force of 0.8 eV/Å, net of any in the perfect cell, on an atom, so that state might gain up to some tenths of an eV by relaxing.", "It didn't settle on every site, so a lower one may have been missed. No run was made at a negative charge, since the search stops where PBEsol shows no level of the defect's own for more electrons, so such a state isn't ruled out.", "The study in r²SCAN has these doubts, which the hybrid hasn't tested. At a charge of +2, the S that has lost its O may regain a fourth bond by sharing an anion from nearby. Two thirds of such vacancies relaxed to that form in our runs, but no starting structure had it, and this one may have missed it. Of eight that missed it and were repeated in a larger supercell, two reached it there, in zircon-type YVO₄ and ScVO₄, and their energies fell by 1.7 and 1.0 eV. So here the energy at +2 may be too high, and a level too low or missing.", "HSE06 often makes so wide a gap too narrow, by a few tenths of an eV or, in the widest, by over 2 eV, so levels may lie further from one edge or both than is given, and one just inside the true gap may be missed.", "The remaining notes are on the crystal's structure and ground state.", "Learned potentials relaxed some other structures of this formula and put them higher, and DFT didn't calculate them, so one may still be lower."]}, "run_times": {"this_property": ["Our DFT code, r²SCAN single point (28 atoms, 24 k-points): 21 s on 4 vCPUs (Intel Xeon).", "Our DFT code, HSE06 single point with band energies (28 atoms, 12 k-points, bands at 1 k-point): 99 s on 16 vCPUs (Intel Xeon).", "Our DFT code, r²SCAN single point with band energies (28 atoms, 54 k-points, bands at 4 k-points): 9 s on 16 vCPUs (AMD EPYC).", "Our DFT code, r²SCAN DFPT Γ-point phonons, permittivity and Born charges with their ground state (28 atoms, 24 k-points, further k-points of its own for the field's response): 76 s on 16 vCPUs (AMD EPYC).", "pydefect, finite-size charge corrections, 10 runs: 1 to 3 s each on 4 vCPUs, summing to 19 s.", "Its runs, timed or not, include those on the perfect crystal, and the semilocal search for the defect's structures."]}}